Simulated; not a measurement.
{"formula": "ScZrIr2Ga4", "space_group": "Amm2", "property": "optical response and colour of a metal", "method": {"name": "r²SCAN", "program": "dft", "known_error": "In our tests on 21 metals, its reflectance near 633 nm missed the measured one by 4 percentage points in the median, but by 19 to 28 in copper, TiN and AuAl₂, and in an earlier test by 38 in VN."}, "notes": ["The spectrum is that of independent particles, without local fields or spin–orbit coupling. The free electrons' damping isn't calculated, but taken as 0.1 eV. The transitions between bands are smeared by 0.1 eV, and their lifetimes, which would smooth peaks and dips, are left out.", "A reflectance is a flat surface's at normal incidence, and the colour is that of its mirror reflection in daylight. They and ε are means over polarisations. The film is free-standing and has that mean ε, and the sunlight is AM1.5G. The sphere is far smaller than the wavelength, and a value for a range is a mean over photon energy.", "The lowest plasmon is taken as the first energy at which ε₁ rises through zero with an ε₂ under 2, or under 5 if that zero is sharp. The strongest peak of energy loss can lie far higher. Over 8 eV ε₁ often grazes zero, so the plasmon can be many eV wide, and another zero could have counted. Its energy hasn't been tested against measurement."], "structure": {"cell": {"a": 6.498, "b": 4.213, "c": 9.728}, "sites": [["Sc", "2a", 0, 0, 0], ["Zr", "2b", 0.5, 0, 0.1694], ["Ir", "2a", 0, 0, 0.2884], ["Ir", "2b", 0.5, 0, 0.8831], ["Ga", "4c", 0.2002, 0, 0.7166], ["Ga", "4c", 0.2994, 0, 0.4553]], "relaxed_in": "r²SCAN", "starting_structure": "a calculated one from the Open Quantum Materials Database"}, "values": {"unscreened_plasma_energy_of_free_electrons_eV": 4.09, "least_unscreened_plasma_energy_over_polarisations_eV": 3.08, "polarisation_of_plasmon_and_onset": "along b", "lowest_plasmon_eV": 17.86, "interband_onset_eV": null, "reflectance_percent": {"450 nm": 48, "550 nm": 48, "633 nm": 56, "650 nm": 57}, "permittivity_at_633_nm": {"ε1": -2.2, "ε2": 18}, "interband_ε2": {"0.5 eV": 62, "0.75 eV": 33, "1 eV": 26, "1.25 eV": 21, "1.5 eV": 23, "2 eV": 17, "3 eV": 14, "5 eV": 10}, "plasmonic_quality_−ε1/ε2_at_633_nm": 0.12, "colour_CIELAB": {"L*": 76, "a*": 5, "b*": 3, "C*": 6}, "sunlight_absorbed_by_an_opaque_piece_percent": 43, "daylight_through_a_10_nm_film_percent": 28, "width_of_hyperbolic_range_eV": 0.0, "absorption_of_a_small_sphere_in_water_um2_per_um3": {"400 to 700 nm": 16, "700 to 1350 nm": 5.1}, "mean_interband_ε2_from_800_to_2500_nm": 30}, "ground_state": {"method": "r²SCAN", "program": "dft", "energy_above_hull_meV_per_atom": 30, "magnetic_order": "none"}, "notes_on_the_results": {"notes": ["The free electrons' plasma energy is 4.09 eV (3.1 along a, 4.9 along b and 4.0 along c). The plasmon is given for light polarised along b, where the crystal conducts best. That polarisation's ε₁ first rises through zero at 2.42 eV, but with an ε₂ of 9.4 that is too damped to count as a plasmon. The lowest zero that is sharp, or has little loss, is the plasmon at 17.86 eV.", "For light polarised along b, the ε₂ of the transitions between bands is already over 1 at 0.3 eV, the lowest energy that is looked at, so no onset is given. A clear window, in which it stays under 1 just above the plasmon, is looked for only where the plasmon lies under 5 eV.", "At 633 nm, by axis, ε is −3.2 + 22i along a, −7.9 + 14i along b and 4.5 + 18i along c. Depending on the polarisation, it reflects 58% along a, 62% along b and 49% along c, a contrast of 13 points.", "The absorption of a small sphere of it in water has no strong, clear peak between 0.5 and 5 eV, but rises to 48 μm² per μm³ by 5 eV. The sphere's plasmon needs ε₁ near −3.5 and a small ε₂.", "From 2.77 eV to 4.90 eV, ε₁ is negative for one polarisation and positive for another, and that is the widest of several such stretches. But to count as hyperbolic it has to be larger in size than ε₂ in both, and no such range is 0.05 eV wide. Within that stretch it comes nearest at 3.40 eV, where ε is −1.6 + 14i along a, 4.6 + 8.2i along b and −2.8 + 12i along c."]}, "run_times": {"this_property": ["r²SCAN single point with independent-particle optics (8 atoms, 480 k-points, 240-point k-mesh for the optics, 117 bands, k·p interpolation between the k-points): 2.0 min on 4 vCPUs (AMD EPYC)."]}}